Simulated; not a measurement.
{"formula": "YScNi", "space_group": "C2/m", "property": "electric field gradients and quadrupole couplings", "method": {"name": "r²SCAN", "program": "our DFT code", "known_error": "In our tests on 74 crystals, none a known magnet or with a U, 83 quadrupole couplings lay typically 10% from the measured ones, but small ones can be far off, and in four salts with nearly degenerate d orbitals Fe's Mössbauer splittings were mostly 1.6 to 3 times too large."}, "notes": ["The gradients are for atoms at rest. Vzz is the tensor's principal value of largest size. A coupling is the size of eQVzz/h, for the isotope's tabulated quadrupole moment Q (Stone, IAEA, INDC(NDS)-0833, 2021).", "The gradient at Ni is less sure than the known error says. In our repeats of gradients over 0.3 × 10²¹ V/m² that passed our other checks, our DFT code's and VASP's sizes differed by over a quarter at 17 of 48 sites of Ni and 12 of 44 of Ir, against 4% of all others.", "The gradients are those of the magnetic state, whose order, uneven filling of the orbitals or slight distortion can give a site a gradient or an asymmetry that the structure's symmetry forbids. Where it makes a site's atoms differ, the largest is given. An NQR line leaves out the hyperfine field of that order, which would split it."], "caution": "Some of these results are doubtful; see the notes after them.", "values": {"sites": {"Y": {"Vzz_1e21_V_per_m2": -2.53, "asymmetry": 0.75}, "Sc": {"Vzz_1e21_V_per_m2": 0.89, "asymmetry": 0.01, "Vzz_axis": "along a", "isotope": "45Sc", "quadrupole_coupling_size_MHz": 4.74, "highest_NQR_line_MHz": 1.02}, "Ni": {"Vzz_1e21_V_per_m2": -4.06, "asymmetry": 0.26, "isotope": "61Ni", "quadrupole_coupling_size_MHz": 15.9, "highest_NQR_line_MHz": 8.04}}}, "structure": {"cell": {"a": 12.989, "b": 3.471, "c": 6.338, "beta": 111.11}, "sites": [["Y", "4i", 0.2125, 0, 0.2311], ["Sc", "4i", 0.4798, 0, 0.2475], ["Ni", "4i", 0.108, 0, 0.5635]], "relaxed_in": "r²SCAN", "starting_structure": "a calculated one from the Alexandria database"}, "ground_state": {"method": "r²SCAN", "program": "our DFT code", "energy_above_hull_meV_per_atom": 51, "magnetic_order": "ferromagnetic"}, "notes_on_the_results": {"notes": ["At Y and Ni, a coarser mesh of k-points may change the gradient by up to a quarter, or by 0.04 × 10²¹ V/m² where it is small.", "The remaining notes are on the crystal's structure and ground state.", "Another structure of this formula, one from Alexandria in space group P2_1/m, lies 24 meV per atom below the crystal.", "DFT often gives a metal weak moments that the real one lacks, so this one's may not be real."]}, "run_times": {"this_property": ["Our DFT code, r²SCAN single point with electric field gradients, 2 runs (6 atoms, spin-polarised): 1.9 min (1,470 k-points) and 2.0 min (3,000 k-points) on 16 vCPUs."]}}